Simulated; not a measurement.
{"formula": "Nb2CSe2", "space_group": "R-3m", "property": "relaxed structure and formation energy", "method": {"name": "r²SCAN+rVV10", "program": "dft", "known_error": "On layered crystals in our tests, it missed measured formation enthalpies by 0.08 eV per atom and volumes by 1.9% on average. Its competing phases and elements may have used any of our builds. Put on one zero, their energies agreed within 0.13 meV per atom in nine of ten, but about one magnetic run in fifty ended in another state."}, "notes": ["A learned potential took the relaxation's first steps, and DFT finished it. No distortion of lower symmetry was looked for, except any that an order of spins or orbitals brings, so the crystal may be unstable against one.", "The hull is built from a list of measured and predicted phases of these elements, in the same method. Most of those were relaxed by a learned potential and then loosely by DFT, which in a few left the potential's cell as it was.", "In our tests the cohesive energies of 22 transition metals missed by 0.4 eV per atom on average, and a compound carries its elements' errors in proportion.", "The states at the Fermi level are averaged over about 0.1 eV.", "The formation energy is relative to bcc Nb, graphite and trigonal Se."], "caution": "Some of these results are doubtful; see the notes after them.", "values": {"formation_energy_eV_per_atom": -0.921, "energy_above_hull_meV_per_atom": 12, "cohesive_energy_eV_per_atom": 6.25, "band_gap_eV": 0.0, "states_at_fermi_level_per_eV_per_atom": 0.2, "unenhanced_sommerfeld_coefficient_mJ_per_K2_per_mol_of_atoms": 0.48, "density_g_per_cm3": 6.76, "volume_Å3_per_atom": 17.47, "magnetic_order": "none", "dimensions_of_bonding": 2, "is_polar": false, "nearest_neighbours_Å": {"Nb–C": 2.24, "Nb–Se": 2.62}, "neighbours": {"Nb": "3 C at 2.24 Å, 3 Se at 2.62 Å and 3 Nb at 3.01 Å [NbC₃Se₃ octahedron, angles 79 to 96°]", "C": "6 Nb at 2.24 Å", "Se": "3 Nb at 2.62 Å"}, "lowest_mixture_of_other_formulas": [{"formula": "Nb5Se8", "space_group": "P6_3/mmc", "share_of_atoms": 0.65, "formation_energy_eV_per_atom": -1.054, "structure_is_by_analogy": true}, {"formula": "NbC", "space_group": "Fm-3m", "share_of_atoms": 0.3, "formation_energy_eV_per_atom": -0.667, "structure_is_from": "the Materials Project"}, {"formula": "C", "share_of_atoms": 0.05}], "energy_above_that_mixture_meV_per_atom": -36}, "structure": {"cell": {"a": 3.326, "c": 27.357}, "sites": [["Nb", "6c", 0, 0, 0.3757], ["C", "3a", 0, 0, 0], ["Se", "6c", 0, 0, 0.2257]], "relaxed_in": "r²SCAN+rVV10", "before_relaxation": {"source": "a calculated one from the Alexandria database", "space_group": "C2/m", "cell": {"a": 5.778, "b": 3.336, "c": 10.667, "beta": 101.98}, "sites": [["Nb", "4i", 0.2905, 0, 0.888], ["C", "2a", 0, 0, 0], ["Se", "4i", 0.443, 0, 0.2863]]}}, "notes_on_the_results": {"notes": ["The crystal's relaxation moved far from the starting structure.", "The crystal's relaxation began in space group C2/m with 5 atoms in the primitive cell, and ended within 0.03 Å of the higher symmetry of space group R-3m.", "Through its 3 C and 3 Se, Nb shares edges with 9 Nb, and corners with 3 Nb (Nb–C–Nb 180°).", "The strongest bonds, judged by their lengths, form layers, and the shortest contact between those is Se–Se at 3.76 Å.", "The crystal lies 12 meV per atom above another structure of this formula, one from our own calculations in space group P3m1. That structure has a formation energy of −0.933 eV per atom and 17.3 Å³ per atom, and is listed with 5 atoms in its primitive cell. On its own mesh of k-points, that structure's gap is zero in r²SCAN+rVV10.", "No lower state came from starting with parallel spins.", "Its electrons could fill whole bands, but these overlap the next by at least 0.79 eV."]}, "run_times": {"relaxation_and_ground_state": ["The learned potential PET-MAD, first guess at the structure, which DFT may not use (5 atoms): 14 s on 4 vCPUs (AMD EPYC).", "r²SCAN+rVV10 single point, 4 runs (5 atoms): from 7 s (405 k-points, light settings) to 11 s (405 k-points, spin-polarised, light settings) on 4 vCPUs (AMD EPYC), summing to 37 s.", "r²SCAN+rVV10 relaxation, 3 runs (5 atoms): from 7 s (363 k-points, 10 steps) to 14 s (1,125 k-points, 6 steps) on 16 vCPUs (AMD EPYC), summing to 32 s.", "r²SCAN+rVV10 single point with band energies (5 atoms, 576 k-points, bands at 642 k-points): 8 s on 16 vCPUs (AMD EPYC).", "Together these used 14 vCPU-minutes."]}}